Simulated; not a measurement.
{"series": "Ions by the loss of PH3 from B(PH3)X2, in the gas", "what_changes": "the ligand X", "about": "These values are gathered from the members' own records, and the series may have further members that aren't given here. A pair of members is compared in the methods that have both. The methods disagree on it if two put it in opposite orders, each by more than any stated margin, and it's otherwise too close to tell if one is within that margin. Signs are counted likewise. A percentage is null where the mean size is within the margin. Agreement between methods doesn't show that they're right.", "quantities": [{"quantity": "the threshold at 0 K of dissociative ionisation, in eV", "methods_and_checks": ["A threshold is the least energy that an electron has to bring for the parts at rest, with no barrier or resonance calculated, and a negative one means that the step gives out energy. Single points in PySCF, in a triple-zeta basis with diffuse functions (quadruple zeta for CCSD(T)), on ωB97X-D3(BJ) structures, with a shared spin–orbit shift and, unless the value is vertical, zero-point energy. A member may never have been made. Each ion has the lowest form that any start reached. Other isomers weren't searched for, and may lie lower. The check that follows covers only the members that are marked as within it. On 16 measured thresholds of dissociative ionisation (of halomethanes, three hydrides and three carbonyls), ωB97M-V is off by a mean of 0.25 eV (2.1%), which passes the limit of 3% that was set beforehand, as do its trends."], "members": [{"member": "e⁻ + BH2(PH3) → BH2⁺ + PH3 + 2 e⁻ (X = H)", "ωB97M-V": 9.65, "PBE0-D3(BJ)": 10.14, "r²SCAN-D4": 10.25, "B2GP-PLYP-D3(BJ)": 9.68, "CCSD(T)": 9.68}, {"member": "e⁻ + BMe2(PH3) → BMe2⁺ + PH3 + 2 e⁻ (X = Me)", "ωB97M-V": 6.73, "PBE0-D3(BJ)": 7.14, "r²SCAN-D4": 7.12, "B2GP-PLYP-D3(BJ)": 6.89, "CCSD(T)": 6.95}, {"member": "e⁻ + BCl2(PH3) → BCl2⁺ + PH3 + 2 e⁻ (X = Cl)", "ωB97M-V": 8.04, "PBE0-D3(BJ)": 8.47, "r²SCAN-D4": 8.41, "B2GP-PLYP-D3(BJ)": 8.17, "CCSD(T)": 8.14}], "agreement": {"margin": 0.05, "all methods": {"on_each_member's_sign": {"agree": 3, "disagree": 0}, "on_each_pair's_order": {"agree": 3, "disagree": 0}}, "PBE0-D3(BJ) against ωB97M-V": {"on_each_member's_sign": {"agree": 3, "disagree": 0}, "on_each_pair's_order": {"agree": 3, "disagree": 0}, "mean_difference": 0.443, "mean_absolute_difference_as_percent_of_the_mean_size": 5.4, "mean_absolute_difference_in_changes_between_members_as_percent_of_their_mean_size": 2.7}, "r²SCAN-D4 against ωB97M-V": {"on_each_member's_sign": {"agree": 3, "disagree": 0}, "on_each_pair's_order": {"agree": 3, "disagree": 0}, "mean_difference": 0.453, "mean_absolute_difference_as_percent_of_the_mean_size": 5.6, "mean_absolute_difference_in_changes_between_members_as_percent_of_their_mean_size": 7.9}, "B2GP-PLYP-D3(BJ) against ωB97M-V": {"on_each_member's_sign": {"agree": 3, "disagree": 0}, "on_each_pair's_order": {"agree": 3, "disagree": 0}, "mean_difference": 0.107, "mean_absolute_difference_as_percent_of_the_mean_size": 1.3, "mean_absolute_difference_in_changes_between_members_as_percent_of_their_mean_size": 4.5}, "CCSD(T) against ωB97M-V": {"on_each_member's_sign": {"agree": 3, "disagree": 0}, "on_each_pair's_order": {"agree": 3, "disagree": 0}, "mean_difference": 0.117, "mean_absolute_difference_as_percent_of_the_mean_size": 1.4, "mean_absolute_difference_in_changes_between_members_as_percent_of_their_mean_size": 6.5}}}, {"quantity": "the threshold at 0 K of dissociative attachment, with the electron on what remains, in eV", "methods_and_checks": ["A threshold is the least energy that an electron has to bring for the parts at rest, with no barrier or resonance calculated, and a negative one means that the step gives out energy. Single points in PySCF, in a triple-zeta basis with diffuse functions (quadruple zeta for CCSD(T)), on ωB97X-D3(BJ) structures, with a shared spin–orbit shift and, unless the value is vertical, zero-point energy. A member may never have been made. Each ion has the lowest form that any start reached. Other isomers weren't searched for, and may lie lower. Thresholds of attachment aren't checked against measurements."], "members": [{"member": "e⁻ + BH2(PH3) → BH2⁻ + PH3 (X = H)", "note": "The singlet of BH2⁻ lies too close to its triplet to be sure of its spin.", "ωB97M-V": 1.22, "PBE0-D3(BJ)": 1.31, "r²SCAN-D4": 1.22, "B2GP-PLYP-D3(BJ)": 1.33, "CCSD(T)": 1.2}, {"member": "e⁻ + BMe2(PH3) → BMe2⁻ + PH3 (X = Me)", "ωB97M-V": 0.81, "PBE0-D3(BJ)": 1.18, "r²SCAN-D4": 1.16, "B2GP-PLYP-D3(BJ)": 0.94, "CCSD(T)": 0.72}, {"member": "e⁻ + BCl2(PH3) → BCl2⁻ + PH3 (X = Cl)", "ωB97M-V": -0.59, "PBE0-D3(BJ)": -0.14, "r²SCAN-D4": -0.16, "B2GP-PLYP-D3(BJ)": -0.36, "CCSD(T)": -0.64}], "agreement": {"margin": 0.05, "all methods": {"on_each_member's_sign": {"agree": 3, "disagree": 0}, "on_each_pair's_order": {"agree": 3, "disagree": 0}}, "PBE0-D3(BJ) against ωB97M-V": {"on_each_member's_sign": {"agree": 3, "disagree": 0}, "on_each_pair's_order": {"agree": 3, "disagree": 0}, "mean_difference": 0.303, "mean_absolute_difference_as_percent_of_the_mean_size": 34.7, "mean_absolute_difference_in_changes_between_members_as_percent_of_their_mean_size": 19.9}, "r²SCAN-D4 against ωB97M-V": {"on_each_member's_sign": {"agree": 3, "disagree": 0}, "on_each_pair's_order": {"agree": 3, "disagree": 0}, "mean_difference": 0.26, "mean_absolute_difference_as_percent_of_the_mean_size": 29.8, "mean_absolute_difference_in_changes_between_members_as_percent_of_their_mean_size": 23.8}, "B2GP-PLYP-D3(BJ) against ωB97M-V": {"on_each_member's_sign": {"agree": 3, "disagree": 0}, "on_each_pair's_order": {"agree": 3, "disagree": 0}, "mean_difference": 0.157, "mean_absolute_difference_as_percent_of_the_mean_size": 17.9, "mean_absolute_difference_in_changes_between_members_as_percent_of_their_mean_size": 6.6}, "CCSD(T) against ωB97M-V": {"on_each_member's_sign": {"agree": 3, "disagree": 0}, "on_each_pair's_order": {"agree": 3, "disagree": 0}, "mean_difference": -0.0533, "mean_absolute_difference_as_percent_of_the_mean_size": 6.1, "mean_absolute_difference_in_changes_between_members_as_percent_of_their_mean_size": 3.9}}}]}